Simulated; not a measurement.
{"material": "Ti2AlN", "structure_type": "211 MAX phase", "space_group": "P6_3/mmc (194)", "method": "Plane-wave PAW DFT, on a perfect, fully ordered crystal. r²SCAN, PBEsol and RPBE each relaxed it at 0 K within its space group, and searched its primitive cell for a lower electronic or magnetic state. Each keeps its own lattice. The main method is r²SCAN, whose lattice and moments any further method takes, with no such search. Spin–orbit coupling is left out unless it's named. The linearised Boltzmann equation was solved with harmonic phonons and their couplings from density-functional perturbation theory. It leaves out thermal expansion, anharmonicity, defects, and scattering by other electrons or by spins. A mean resistivity is that of the mean conductivity. A mean free path is the Fermi surface's ρλ over the resistivity, unless it's weighted by the current.", "lab_check": "This method missed its lab check. At room temperature the main method differed from the measured phonon-limited resistivities of 10 compounds by a factor of 1.6 on average (7 too low). Studies of one compound can differ by 70%. It differed from 16 less certain values, most of which include defects' resistance, by a factor of 1.9 on average (15 too low).", "conventional_cell_by_method": {"r²SCAN": {"a_A": 2.9768, "c_A": 13.6203}, "PBEsol": {"a_A": 2.9641, "c_A": 13.5338}, "RPBE": {"a_A": 3.0131, "c_A": 13.7405}}, "primitive_cell_in_r²SCAN": {"vectors_A": [[2.9768, 0.0, 0.0], [-1.4884, 2.578, 0.0], [0.0, 0.0, 13.6203]], "fractional_sites": [["Ti", 0.3333, 0.6667, 0.0856], ["Ti", 0.6667, 0.3333, 0.5856], ["Ti", 0.6667, 0.3333, 0.9144], ["Ti", 0.3333, 0.6667, 0.4144], ["Al", 0.3333, 0.6667, 0.75], ["Al", 0.6667, 0.3333, 0.25], ["N", 0.0, 0.0, 0.0], ["N", 0.0, 0.0, 0.5]]}, "by_method": {"r²SCAN": {"resistivity_uohm_cm": {"295 K": {"along a": 15.7, "along c": 23.8, "mean": 17.7}, "373 K": {"along a": 21.7, "along c": 32.5, "mean": 24.4}, "673 K": {"along a": 42.9, "along c": 65.0, "mean": 48.4}}, "at_295_K": {"mean_free_path_nm": {"along a": 8.59, "along c": 6.03}, "current_weighted_mean_free_path_nm": {"along a": 9.27, "along c": 6.75}}, "on_the_0_K_Fermi_surface": {"electron_phonon_coupling": 0.28, "transport_coupling": {"along a": 0.294, "along c": 0.294}, "log_mean_phonon_meV": 35.8, "squared_plasma_energy_eV2": {"along a": 17.3, "along c": 11.8}}}, "PBEsol": {"resistivity_uohm_cm": {"295 K": {"along a": 16.0, "along c": 21.8, "mean": 17.6}, "373 K": {"along a": 22.0, "along c": 29.7, "mean": 24.1}, "673 K": {"along a": 43.2, "along c": 59.3, "mean": 47.5}}, "at_295_K": {"mean_free_path_nm": {"along a": 8.91, "along c": 6.39}, "current_weighted_mean_free_path_nm": {"along a": 9.64, "along c": 7.36}}, "on_the_0_K_Fermi_surface": {"electron_phonon_coupling": 0.267, "transport_coupling": {"along a": 0.275, "along c": 0.277}, "log_mean_phonon_meV": 34.7, "squared_plasma_energy_eV2": {"along a": 15.5, "along c": 11.7}}}, "RPBE": {"resistivity_uohm_cm": {"295 K": {"along a": 18.2, "along c": 25.3, "mean": 20.1}, "373 K": {"along a": 24.8, "along c": 34.2, "mean": 27.3}, "673 K": {"along a": 48.2, "along c": 67.8, "mean": 53.3}}, "at_295_K": {"mean_free_path_nm": {"along a": 7.93, "along c": 5.74}, "current_weighted_mean_free_path_nm": {"along a": 8.53, "along c": 6.52}}, "on_the_0_K_Fermi_surface": {"electron_phonon_coupling": 0.273, "transport_coupling": {"along a": 0.285, "along c": 0.283}, "log_mean_phonon_meV": 33.5, "squared_plasma_energy_eV2": {"along a": 14.8, "along c": 10.9}}}}, "mean_resistivity_at_295_K": {"range_across_methods_as_percent_of_their_mean": 13.0, "over_copper's_in_the_same_functional": {"r²SCAN": 10.7, "PBEsol": 10.8, "RPBE": 10.8}}, "convergence_in_r²SCAN_at_295_K": {"meshes": {"electrons": [25, 25, 4], "phonons": [5, 5, 1], "scattering": [24, 24, 8]}, "compared_with": "only a scattering mesh of half the divisions", "largest_change_of_the_resistivity_along_an_axis_percent": 0.0}, "run_times": ["r²SCAN relaxation of the crystal, with a search for lower electronic states, in the DFT code (8 atoms): 102 s on 32 vCPUs (Intel Xeon).", "PBEsol relaxation of the crystal, with a search for lower electronic states, in the DFT code (8 atoms): 48 s on 32 vCPUs (AMD EPYC).", "RPBE relaxation of the crystal, with a search for lower electronic states, in the DFT code (8 atoms): 49 s on 32 vCPUs (AMD EPYC).", "r²SCAN phonons and phonon-limited resistivity, in the DFT code, 2 runs (8 atoms): 837 to 891 s each on 32 vCPUs (AMD EPYC).", "PBEsol phonons and phonon-limited resistivity, in the DFT code, 2 runs (8 atoms): 497 to 569 s each on 32 vCPUs (AMD EPYC).", "RPBE phonons and phonon-limited resistivity, in the DFT code, 2 runs (8 atoms): 581 to 694 s each on 32 vCPUs (AMD EPYC)."]}